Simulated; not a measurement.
{"formula": "LaFe12B6", "space_group": "R-3m", "property": "magnetic ground state among collinear orders", "method": {"name": "r²SCAN", "program": "dft", "known_error": "On metals of V to Ni other than oxides and halides in our tests, it told rightly whether a magnet has a net moment or is an antiferromagnet in 82 of 96, made strong magnets' net moments 14% too large on average, and gave moments to 13 of 22 that have no magnetic order. Its competing phases and elements may have used one too. Put on one zero, their energies agreed within 0.13 meV per atom in nine of ten, but about one magnetic run in fifty ended in another state."}, "notes": ["The moments are spins alone, and a site's is that within a sphere whose radius is about 0.4 of its atom's shortest bond.", "A label such as Fe1 counts that element's sites, in the structure's order.", "Moments that are too large can reverse the polarisation's sign, as they do in iron.", "r²SCAN puts the magnetic metals Cr, Fe and Co too low in energy beside many of their compounds, so one that has been made can seem unstable, most of all where that element is among its competing phases.", "In our tests r²SCAN made most magnetic metals' net moments too large, a few by over half. A weak moment can be several times too large, and even a large one may not be real."], "caution": "Some of these results are doubtful; see the notes after them.", "values": {"magnetic_order": "ferromagnetic", "kind_of_order_is_decided_in_this_method": true, "net_moment_μB_per_formula_unit": 25.76, "magnetisation_T": 1.48, "site_moments_μB": {"La": -0.17, "Fe1": 1.97, "Fe2": 2.57, "B": -0.19}, "spin_polarisation_at_fermi_level_percent": -33, "list_of_orders": [{"order": "parallel spins", "energy_meV_per_magnetic_atom": 0}, {"order": "spins opposed in 1/3 of the Fe1–Fe1 pairs at 2.48 Å, 1/3 of the Fe2–Fe2 pairs at 2.52 Å, 1/3 of the Fe1–Fe2 pairs at 2.53 Å and half of the Fe1–Fe1 pairs at 2.58 Å", "energy_meV_per_magnetic_atom": 122}, {"order": "spins opposed in none of the Fe1–Fe1 pairs at 2.48 Å, none of the Fe2–Fe2 pairs at 2.52 Å, none of the Fe1–Fe2 pairs at 2.53 Å and all of the Fe1–Fe1 pairs at 2.58 Å", "energy_meV_per_magnetic_atom": 130}, {"order": "spins opposed in all of the Fe1–Fe1 pairs at 2.48 Å, all of the Fe2–Fe2 pairs at 2.52 Å, half of the Fe1–Fe2 pairs at 2.53 Å and none of the Fe1–Fe1 pairs at 2.58 Å", "energy_meV_per_magnetic_atom": 155}]}, "structure": {"cell": {"a": 9.696, "c": 7.5}, "sites": [["La", "3a", 0, 0, 0], ["Fe", "18g", 0.3719, 0, 0.5], ["Fe", "18h", 0.0898, 0.9102, 0.3658], ["B", "18h", 0.1517, 0.8483, 0.6163]], "relaxed_in": "r²SCAN", "starting_structure": "a calculated one from the Materials Project"}, "measured": ["The measured magnetic order is antiferromagnetic, in an amplitude-modulated pattern, by neutron diffraction, at low temperature (quoted by Vallet-Simond et al., Journal of Applied Physics, 2024).", "A real order can be non-collinear, or repeat over a longer distance than any of the few arrangements that are calculated."], "ground_state": {"method": "r²SCAN", "program": "dft", "energy_above_hull_meV_per_atom": 78}, "notes_on_the_results": {"notes": ["By their coarse meshes of k-points, the list's energies can be several meV off.", "The polarisation is averaged over about 0.1 eV, and is negative since it favours the minority spin.", "This is the lowest state found from 16 collinear starts. The list's distances and energies, per Fe, are from rougher runs with fewer k-points, on the structure relaxed from parallel spins. With the two compared states relaxed and with the full k-points, the best other state (spins opposed in none of the Fe1–Fe1 pairs at 2.48 Å, none of Fe2–Fe2 at 2.52 Å, all of Fe1–Fe2 at 2.53 Å and all of Fe1–Fe1 at 2.58 Å) lies 81 meV per Fe higher. The list leaves out further states, from +147 up."]}}